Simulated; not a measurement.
{"formula": "SrHgNpBr6", "space_group": "P312", "property": "Mössbauer parameters", "of": {"nucleus": "237Np"}, "method": {"name": "r²SCAN+rVV10", "program": "dft", "known_error": "In our tests its isomer shifts missed 6 measured ones by 6 mm/s on average, of a range of 92."}, "notes": ["The parameters are for atoms at rest. They are calculated with harder PAW data than usual. Velocities are for the γ ray of 59.54 keV. The coupling is eQVzz, for the ground level's tabulated quadrupole moment Q of +3886 mb (Stone, IAEA, INDC(NDS)-0833, 2021).", "The isomer shift is against NpAl₂, from the density at the nucleus by a straight line that is fitted to the measured shifts of 6 sites. So few sites, of which only one is in a metal, make the known error itself unsure. The one of Np(VI) was missed by 16 mm/s when it was left out of the fit. We haven't compared this nucleus's calculated couplings with measured ones.", "Spin–orbit coupling is left out, which can move the gradients at and beside Hg and Np. In our tests it moved some heavy elements' by next to nothing, and Bi's in Bi₂Se₃ by over half.", "The gradients are those of the magnetic state, whose order, uneven filling of the orbitals or slight distortion can give a site a gradient or an asymmetry that the structure's symmetry forbids.", "The remaining notes are on the crystal's structure and ground state.", "A partly filled 5f shell has several states in r²SCAN, and a calculation can end in one that is up to 0.1 eV per atom above the lowest, with another gap and another ranking of the magnetic orders.", "The ground state's moments on neptunium are the spins alone, without the orbital moments that spin–orbit coupling brings. The real moments on neptunium, and their order, may be quite different, or they may vanish.", "r²SCAN puts the filled 5f levels of neptunium too high and the empty ones too low, so the real gap may be much wider than r²SCAN's, as it was by 1.5 to 2 eV in our tests of three dioxides.", "r²SCAN+rVV10 can choose the wrong magnetic order, or give one to a crystal that really has none."], "caution": "The crystal's structure or ground state is in some doubt; see the notes after the results.", "values": {"sites": {"Np": {"isomer_shift_mm_per_s": 0, "quadrupole_coupling_mm_per_s": null}}}, "structure": {"cell": {"a": 7.676, "c": 6.952}, "sites": [["Sr", "1a", 0, 0, 0], ["Hg", "1d", "1/3", "2/3", 0.5], ["Np", "1e", "2/3", "1/3", 0], ["Br", "6l", 0.3597, 0.055, 0.7658]], "relaxed_in": "r²SCAN+rVV10", "starting_structure": "a calculated one from the Alexandria database"}, "ground_state": {"method": "r²SCAN+rVV10", "program": "dft", "energy_above_hull_meV_per_atom": 167, "magnetic_order": "ferromagnetic", "kind_of_order_is_decided_in_this_method": false}, "notes_on_the_results": {"notes": ["At Np the calculation gives a quadrupole coupling eQVzz of −4.70 mm/s, from Vzz = −2.40 along c and η = 0, with Vzz in 10²¹ V/m².", "No quadrupole coupling is given as a value, since the f shell may be partly filled, and this calculation can't be relied on for which of its orbitals are filled.", "No hyperfine field is given, since at Np it usually comes mostly from the 5f electrons' orbital moment, which needs spin–orbit coupling.", "The remaining notes are on the crystal's structure and ground state.", "The crystal's relaxation moved far from the starting structure.", "The crystal's strongest bonds, judged by their lengths, formed layers before its relaxation, and now form a three-dimensional network.", "The magnetic order is undecided, since the lowest states are too close to rank with confidence.", "The gap depends on the order: in r²SCAN+rVV10 and on the same k-points, another state, with opposed spins and no net moment, has a gap that is 0.07 eV wider."]}, "run_times": {"this_property": ["r²SCAN+rVV10 single point with electric field gradients (9 atoms, 150 k-points, spin-polarised, 800 eV cutoff): 2.5 min on 16 vCPUs (Intel Xeon)."]}}